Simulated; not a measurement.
{"formula": "Pd3Ag2Ga8", "space_group": "P2/m", "property": "plasma frequency and Fermi velocity", "method": {"name": "r²SCAN", "program": "The DFT code and BoltzTraP2 26.3.1", "known_error": "In our tests on 28 metals, its plasma frequencies missed the measured ones by 13% in the median and were mostly too high, most of all in the magnets Fe and FeSn, at 1.7 and 2.6 times the measured."}, "notes": ["BoltzTraP2 interpolated the bands from 1887 irreducible k-points. The sums over the Fermi surface are at 300 K, without spin–orbit coupling. The plasma frequency is Drude's, unscreened. All electrons are taken to have one mean free path λ, which isn't calculated. Correlations that make electrons heavier are left out."], "values": {"plasma_frequency_eV": 5.14, "rms_fermi_velocity_1e5_m_per_s": 7.61, "resistivity_times_mean_free_path_1e-16_ohm_m2": 15.1, "lowest_plasma_frequency_eV": 4.47, "highest_plasma_frequency_eV": 5.88, "resistivity_times_mean_free_path_along_best_axis_1e-16_ohm_m2": 12.1, "resistivity_times_mean_free_path_along_worst_axis_1e-16_ohm_m2": 18.4}, "structure": {"cell": {"a": 7.447, "b": 4.259, "c": 7.626, "beta": 112.14}, "sites": [["Pd", "1a", 0, 0, 0], ["Pd", "2n", 0.2774, 0.5, 0.2207], ["Ag", "2m", 0.1887, 0, 0.6997], ["Ga", "2m", 0.1976, 0, 0.3657], ["Ga", "2m", 0.4072, 0, 0.1123], ["Ga", "2n", 0.1109, 0.5, 0.8577], ["Ga", "2n", 0.3588, 0.5, 0.6026]], "relaxed_in": "r²SCAN", "starting_structure": "a calculated one from the Alexandria database"}, "ground_state": {"method": "r²SCAN", "program": "dft", "energy_above_hull_meV_per_atom": 80, "magnetic_order": "none"}, "notes_on_the_results": {"notes": ["The plasma frequency is 5.88 eV along b, 4.98 along c and 4.47 normal to the bc plane, with a root mean square of 5.14. On their own k-mesh, these sums have 0.30 states per eV and atom at the Fermi level.", "The resistivity times λ is 12.1 × 10⁻¹⁶ Ω m² along b, 16.1 at 6° from c and 18.4 at 6° from the normal to the bc plane, with a harmonic mean of 15.1."]}, "run_times": {"this_property": ["r²SCAN single point with band energies, 8 runs (13 atoms, 200 k-points): from 15 s (bands at 320 k-points) to 55 s (bands at 944 k-points) on 16 vCPUs, summing to 3.7 min.", "BoltzTraP2, band interpolation and Boltzmann transport, 4 runs (13 atoms, 7 bands): from 7 s (104 irreducible k-points) to 19 s (1,887 irreducible k-points) on 4 vCPUs (AMD EPYC), summing to 49 s.", "Together these used 62 vCPU-minutes."]}}